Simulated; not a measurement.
{"formula": "RbAgIrF6", "space_group": "C2", "property": "band gap", "method": {"name": "HSE06, without phonons or spin–orbit coupling", "program": "The DFT code (and the DFT code for the ground state's spin–orbit coupling)", "known_error": "In our one test on a magnet of a 4d or 5d metal HSE06's gap was about 2 eV wider than the measured one, and in 44 magnetic insulators of 3d metals it missed by 0.7 eV on average."}, "notes": ["The least direct gap is taken within one spin.", "HSE06's band edges were sought on its k-mesh, at points where the ground state's bands lie at or near their edges, and where its own levels pointed to a narrower gap. So a place that symmetry doesn't fix is usually taken from those bands, and is only rough.", "Spin–orbit coupling, which is left out, may change this gap.", "An atomic sphere holds only a third to three quarters of a 4d or 5d ion's spin.", "Coordinates of k are in the reciprocal axes of the conventional cell.", "The remaining notes are on the crystal's structure and ground state.", "The magnetic orders were compared without spin–orbit coupling, which is strong on Ir, and can change which is lowest.", "r²SCAN can choose the wrong magnetic order, or give one to a crystal that really has none."], "caution": "The crystal's structure or ground state is in some doubt; see the notes after the results.", "structure": {"cell": {"a": 6.161, "b": 10.171, "c": 5.539, "beta": 90.59}, "sites": [["Rb", "2a", 0, 0, 0], ["Ag", "2b", 0, 0.6812, 0.5], ["Ir", "2b", 0, 0.3367, 0.5], ["F", "4c", 0.1346, 0.4744, 0.6891], ["F", "4c", 0.1413, 0.203, 0.692], ["F", "4c", 0.2368, 0.8337, 0.7032]], "relaxed_in": "r²SCAN", "starting_structure": "a calculated one from the Alexandria database"}, "values": {"band_gap_eV": 2.13, "gap_type": "indirect, but nearly direct", "valence_top_at": "near k = (0.54, 0, −0.39)", "conduction_bottom_at": "Γ", "least_direct_gap_eV": 2.15, "least_direct_gap_at": "near k = (0.48, 0, 0.43)", "band_gap_with_spin_orbit_eV": null, "sizes_of_the_largest_moments_within_atomic_spheres_μB": {"Ir": 0.54}}, "ground_state": {"method": "r²SCAN", "program": "The DFT code, and the DFT code for spin–orbit coupling, in r²SCAN's locally collinear form", "energy_above_hull_meV_per_atom": 27, "band_gap_eV": 0.54, "band_gap_with_spin_orbit_eV": 0.74, "magnetic_order": "ferromagnetic"}, "notes_on_the_results": {"notes": ["Both edges belong to the minority spin.", "HSE06 with spin–orbit coupling isn't set up here for magnets. The change that the coupling makes in r²SCAN would leave a gap of 2.33 eV, but what it does to this partly filled shell there needn't hold in HSE06.", "The remaining notes are on the crystal's structure and ground state.", "The crystal's relaxation began in space group P312 with 9 atoms in the primitive cell, and didn't keep that symmetry.", "Spin–orbit coupling takes the ground state's largest spin moment from 0.51 to 0.03 μB.", "The two runs' gaps are 0.77 eV with the coupling and 0.57 eV without it, and the gap that is given adds that change to the ground state's own. The spins' common axis was held where it started, and another may be lower in energy.", "With spin–orbit coupling, Ir's spin density can point many ways within each atom, and r²SCAN has no unique form for that. The run with it takes the locally collinear form, which follows the spin's direction at each point. The gap and Ir's spin can depend strongly on that choice, and on the code. The projected form, which is the DFT code's default and takes only the spin along one axis, tends to give narrower gaps, and the multicollinear form wider ones. None is known to be the most accurate."]}, "run_times": {"this_property": ["HSE06 single point with band energies (9 atoms, 48 k-points, bands at 3 k-points, spin-polarised): 35 s on 16 vCPUs (AMD EPYC)."]}}